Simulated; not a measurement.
{"formula": "CsK2Mn3(P2O7)2Cl", "space_group": "P2/c", "property": "band gap", "method": {"name": "HSE06, without phonons or spin–orbit coupling", "program": "dft"}, "notes": ["Whether the gap is direct is judged in the zone of the magnetic cell, which is twice as large as the crystal's primitive cell and folds its bands.", "Excitations within a partly filled d shell can absorb light far below this gap.", "The remaining notes are on the crystal's structure and ground state.", "r²SCAN+U can choose the wrong magnetic order, or give one to a crystal that really has none."], "structure": {"cell": {"a": 7.619, "b": 5.386, "c": 18.998, "beta": 100.96}, "sites": [["Cs", "2e", 0, 0.2037, 0.25], ["K", "4g", 0.4152, 0.223, 0.0849], ["Mn", "2f", 0.5, 0.7171, 0.25], ["Mn", "4g", 0.1085, 0.2127, 0.4603], ["P", "4g", 0.0947, 0.3104, 0.6267], ["P", "4g", 0.2905, 0.2822, 0.9014], ["O", "4g", 0.0907, 0.118, 0.5661], ["O", "4g", 0.0958, 0.2806, 0.8474], ["O", "4g", 0.0984, 0.426, 0.0979], ["O", "4g", 0.2291, 0.2568, 0.6932], ["O", "4g", 0.29, 0.4977, 0.4515], ["O", "4g", 0.3003, 0.0368, 0.9419], ["O", "4g", 0.427, 0.3017, 0.854], ["Cl", "2f", 0.5, 0.2193, 0.25]], "relaxed_in": "r²SCAN+U (U = 1.7 eV on Mn)", "starting_structure": "a measured one from the Crystallography Open Database"}, "values": {"band_gap_eV": 5.12, "gap_type": "indirect, but nearly direct", "least_direct_gap_eV": 5.14, "sizes_of_the_largest_moments_within_atomic_spheres_μB": {"Mn": 4.27}}, "ground_state": {"method": "r²SCAN+U", "program": "dft", "energy_above_hull_meV_per_atom": 0, "band_gap_eV": 4.11, "magnetic_order": "antiferromagnetic"}, "notes_on_the_results": {"on_the_method": {"known_error": "We have no test on such salts of divalent manganese, and in our tests on ten ionic halides without moments, to which it gave 4 to 6 eV, HSE06 was 1.1 to 2.6 eV narrower than the measured band gap."}}, "run_times": {"this_property": ["HSE06 single point (100 atoms, 4 k-points, spin-polarised): 97 s on 32 vCPUs (AMD EPYC)."]}}